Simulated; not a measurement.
{"fragment": "HI", "formula": "HI", "covered_by": "I*, 8 in the cell, or 7.2 a nm²", "face": "CoSi₂(111)", "about": "Part of a network of reactions for the thermal atomic layer deposition of CoSi2 on itself. The slab was cut from the crystal at rev-vdW-DF2's lattice (a = 5.349 Å), and is 10.7 Å thick, with its lowest 50% of atoms held and Si outermost. In rev-vdW-DF2 it had the lowest surface energy of 18 endings of 9 low-index faces that aren't polar, each in its smallest cell, at chemical potentials midway between those of the film's equilibria with its two neighbouring solids. In rev-vdW-DF2's tests of this slab with Cl, CO and an adatom, a finer k-mesh than the energies' moved an energy of adsorption by up to 0.02 eV (1.6%), a wider cell (where the site was the same) by 0.01 eV (1.2%), and more held layers by 0.09 eV (7.5%), where the percentages are of those energies' mean size.", "method": "Plane-wave PAW DFT in our DFT code. rev-vdW-DF2 made the structures and vibrations, from starts that learned potentials proposed, and r²SCAN+rVV10, optB88-vdW and RPBE are single points on those structures. optB88-vdW is close kin to rev-vdW-DF2, so their agreement shows little. RPBE has no dispersion, so it binds large fragments too weakly, to the slab and to each other. A star marks what is adsorbed. Energies are electronic, with no zero-point energy unless they say so. PET-MAD ran with D3 dispersion. The slab is Co36Si72, with its lowest 54 atoms held, in a cell of 1.12 nm² by 30 Å, with a dipole correction. Its k-mesh is 2×2 shifted for structures and 3×3 shifted for energies, which are extrapolated from a Gaussian smearing of 0.2 eV. Each energy had a search for lower electronic states. rev-vdW-DF2's also tested for a magnet, and the other methods have spin only where it found one. In a bond or a structure the slab's atoms are marked (s) and the layer's (l), and z is from the slab's highest atom under the layer alone. Atoms count as bonded within 1.22 times the sum of their covalent radii plus 0.1 Å, and hollows of different stacking aren't told apart. Wavenumbers are with the slab held still, so by the reduced mass the stretch of a bond to one of its atoms is too low, by up to about half where that atom is much the lighter. The layer is held still too, so the stretch of a heavy atom's bond to one of its light atoms can be several times too low. The layer's copies are spectators, and whatever the equation names is added to them. Every structure has that same count, which stay whole on the slab but are arranged anew, and its energy is taken against the layer alone, as its own search arranged it, which needn't be the lowest way. What is added can squeeze the spectators into the rest of a small cell, which can cost more than on a wide face at this coverage. Only a metal atom that is added, bare or in a complex, may bond to spectators, and not if one of its ligands is their like. Any other bond to one counts as another species, and so as another step. Whether such a layer would form, or last at a process's temperature, isn't tested here.", "the_layer_alone_in_rev-vdW-DF2": {"copies_by_their_bonds": {"I to 1 Co and 1 Si": 8}}, "known_errors": ["Against 9 binding energies of H, O and small molecules on Ru, Rh and Ir, derived from measurements, the mean absolute error was 0.33 eV (29% of the mean size) in rev-vdW-DF2, 0.49 (43%) in r²SCAN+rVV10, 0.33 (29%) in optB88-vdW and 0.29 (25%) in RPBE. In rev-vdW-DF2, all of them were too strong. RPBE's error is mostly that of NH₃ and two alkanes, which it binds too weakly or not at all. In rev-vdW-DF2, 7 differences between them of over 0.2 eV (0.61 on average) were 25% off, and 100% had the right sign. So rev-vdW-DF2 missed our pass mark (0.2 eV and 25%, with differences under 50% off and 85% right in sign). Trends between faces are barely tested. No measured case had a halogen, a precursor or a large ligand, or was on Mo or a compound.", "That check is of clean faces. Among spectators only two values were checked, water's binding among O on Ru and CO's barrier to burning among O on Rh (with 0.44 of a layer, against the measured 0.5), and the mean absolute error was 0.18 eV (20% of the mean size) in rev-vdW-DF2, 0.33 (37%) in r²SCAN+rVV10, 0.18 (21%) in optB88-vdW and 0.27 (30%) in RPBE. These are too few for a pass.", "A lower arrangement may exist. A fragment that is no step's reactant has seldom had such a start.", "Of 161 random states and tops on covered faces, a search twice as long from another seed found one lower by over 0.1 eV for 29 (18%), by 1.12 eV at most, and only a higher one for 25. It found one for 1 of the 2 that had none.", "In 14 random cases with no spin in the narrower cells, VASP's r²SCAN+rVV10 gave the saddles' heights over their two ends within 0.008 eV of this program's on average (1.0% of their mean size), and 0.04 eV at worst."], "search": "The learned potential PET-MAD relaxed 65 starts, and then 32 changes to the lowest. Some were set aside, as it broke up (14 starts); a spectator rose out of contact with the slab (1 start). Another learned potential relaxed the lowest again. DFT relaxed 4 of the proposed structures.", "reaction": "HI(g) → HI*", "its_energy_eV": {"covered": {"rev-vdW-DF2": -0.41, "r²SCAN+rVV10": -0.48, "optB88-vdW": -0.46, "RPBE": 0.2, "range": "0.68 eV, 175% of their mean size (0.07 eV without RPBE)", "signs": "differ, but only by RPBE's"}}, "in_rev-vdW-DF2": {"bonded": "it lies clear of the slab", "bonds_to_the_slab_Å": "none, and the nearest contact is 2.75 Å", "own_bonds_Å": {"I1–H2": 1.67}, "bader_charge_e": -0.07, "bader_charges_e": {"I1": -0.04, "H2": -0.03}, "work_function_eV": {"the_layer_alone": 4.23, "with_it": 4.33}, "wavenumbers_cm-1": "31 33 38 331 368 1804", "to_the_nearest_spectators_Å": ["I1–I(l) 4.16", "I1–I(l) 4.16", "I1–I(l) 4.16"], "structure_Å": "I1 0.00 0.00 3.99; H2 -0.04 0.03 2.32; I(l) -1.82 -3.21 2.08; I(l) 1.87 3.19 2.08; I(l) -3.72 0.00 2.12"}, "notes": ["So that value says nothing of the layer's effect, and isn't given."], "run_times": ["a search for a fragment's layers with the learned potential PET-MAD (119 atoms): 2,226 s on 16 vCPUs (AMD EPYC).", "anneals by molecular dynamics, and relaxations with a learned potential, and not DFT (116 atoms): 108 s on one shared H100.", "relaxations with a learned potential, and not DFT, 2 runs (116 to 118 atoms): 2 s each on one shared H100.", "rev-vdW-DF2 relaxation of a slab in our DFT code, 7 runs (116 to 118 atoms): 90 to 477 s each on 16 vCPUs (AMD EPYC, Intel Xeon).", "rev-vdW-DF2 single point on a slab in our DFT code, with a search for lower electronic states, 4 runs (116 to 118 atoms): 43 to 1,584 s each on 16 vCPUs (AMD EPYC, Intel Xeon).", "a search for a fragment's poses with the learned potential PET-MAD (110 atoms): 300 s on 16 vCPUs (AMD EPYC).", "a search for a fragment's poses among spectators with the learned potential PET-MAD (118 atoms): 743 s on 16 vCPUs (Intel Xeon).", "r²SCAN+rVV10 single point on a slab in our DFT code, with a search for lower electronic states, 2 runs (116 to 118 atoms): 215 s each on 16 vCPUs (AMD EPYC).", "optB88-vdW single point on a slab in our DFT code, with a search for lower electronic states, 2 runs (116 to 118 atoms): 105 to 113 s each on 16 vCPUs (AMD EPYC, Intel Xeon).", "RPBE single point on a slab in our DFT code, with a search for lower electronic states, 2 runs (116 to 118 atoms): 49 to 106 s each on 16 vCPUs (AMD EPYC, Intel Xeon).", "rev-vdW-DF2 force constants of an adsorbate by finite differences in our DFT code (118 atoms): 208 s on 16 vCPUs (AMD EPYC)."]}